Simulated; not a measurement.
{"formula": "(H3O)SO3Cl", "space_group": "Pnma", "property": "relaxed structure and formation energy", "method": {"name": "r²SCAN+rVV10", "program": "dft", "known_error": "On molecular and organic crystals with hydrogen in our tests, none with a Hubbard U, it put 14 formation energies 0.1 eV per atom below their measured enthalpies, and made volumes 5% too small, on average. Its competing phases and elements may have used any of our builds. Put on one zero, their energies agreed within 0.13 meV per atom in nine of ten, but about one magnetic run in fifty ended in another state."}, "notes": ["A learned potential took the relaxation's first steps, and DFT finished it. No distortion of lower symmetry was looked for, except any that an order of spins or orbitals brings, so the crystal may be unstable against one.", "The hull is built from a list of measured and predicted phases of these elements, in the same method. Most of those were relaxed by a learned potential and then loosely by DFT, which in a few left the potential's cell as it was.", "The formation energy leaves out zero-point energy, which matters with so much hydrogen.", "The cohesive energy is relative to free atoms, and not to free molecules.", "A label such as H1 counts that element's sites, in the structure's order.", "Our list of phases has no other structure of this formula, so none was compared.", "In a crystal of molecules, the gap in r²SCAN+rVV10 was typically 35 to 45% narrower than by G₀W₀ in our tests."], "values": {"formation_energy_eV_per_atom": -1.119, "energy_above_hull_meV_per_atom": 0, "cohesive_energy_eV_per_atom": 3.65, "band_gap_eV": 5.1, "gap_is_direct": true, "least_direct_gap_eV": 5.1, "density_g_per_cm3": 2.06, "volume_Å3_per_atom": 12.05, "magnetic_order": "none", "dimensions_of_bonding": 0, "is_polar": false, "nearest_neighbours_Å": {"H–O": 1.0, "S–O": 1.44, "S–Cl": 2.07}, "neighbours": {"H1 and H2": "1 O at 1.00 to 1.01 Å, facing 1 O at 1.56 to 1.58 Å (O–H···O 171 to 179°)", "S": "3 O (1 at 1.44 and 2 at 1.45 Å) and 1 Cl at 2.07 Å", "Cl": "1 S at 2.07 Å", "O1": "3 H (1 at 1.00 and 2 at 1.01 Å)", "O2 and O3": "1 S at 1.44 to 1.45 Å"}, "lowest_mixture_of_other_formulas": [{"formula": "(H3O)HSO4", "space_group": "P2_1/c", "share_of_atoms": 0.667, "formation_energy_eV_per_atom": -1.214, "structure_is_from": "the Materials Project"}, {"formula": "SO2Cl2", "space_group": "Fdd2", "share_of_atoms": 0.222, "formation_energy_eV_per_atom": -0.866, "structure_is_from": "the Materials Project"}, {"formula": "(H3O)Cl", "space_group": "R3m", "share_of_atoms": 0.111, "formation_energy_eV_per_atom": -0.969, "structure_is_from": "the Materials Project"}], "energy_above_that_mixture_meV_per_atom": -10}, "structure": {"cell": {"a": 8.559, "b": 6.277, "c": 8.076}, "sites": [["H", "4c", 0.2368, 0.25, 0.0332], ["H", "8d", 0.1118, 0.12, 0.1545], ["S", "4c", 0.4777, 0.25, 0.78], ["Cl", "4c", 0.1382, 0.25, 0.5287], ["O", "4c", 0.1808, 0.25, 0.142], ["O", "4c", 0.3283, 0.25, 0.8628], ["O", "8d", -0.0119, 0.5571, 0.1873]], "relaxed_in": "r²SCAN+rVV10", "before_relaxation": {"source": "a guess, made by putting other elements into another crystal's structure, and relaxing or resizing it with learned potentials", "space_group": "Pnma", "cell": {"a": 8.715, "b": 6.618, "c": 8.158}, "sites": [["H", "4c", 0.2234, 0.25, 0.0348], ["H", "8d", 0.1077, 0.1237, 0.1601], ["S", "4c", 0.4563, 0.25, 0.7792], ["Cl", "4c", 0.1144, 0.25, 0.5313], ["O", "4c", 0.1715, 0.25, 0.1441], ["O", "4c", 0.31, 0.25, 0.862], ["O", "8d", 0.0092, 0.5679, 0.1873]]}}, "notes_on_the_results": {"notes": ["The strongest bonds, judged by their lengths, form separate SO₃Cl and H₃O groups, and the shortest contact between those is H–O at 1.56 Å. Between atoms other than H it is O–O at 2.56 Å.", "The formation energy is relative to H₂ molecules, orthorhombic S₈, Cl₂ molecules and O₂ molecules.", "The relaxed crystal is itself among the listed phases, one built by analogy with a form of H₃SO₄F.", "No moments survive from a start with parallel spins.", "The band gap is direct, at Γ."]}, "run_times": {"relaxation_and_ground_state": ["The learned potential PET-MAD, first guess at the structure, which DFT may not use (36 atoms): 9 s on 4 vCPUs (AMD EPYC).", "r²SCAN+rVV10 single point (36 atoms, 24 k-points, spin-polarised): 15 s on 16 vCPUs (Intel Xeon).", "r²SCAN+rVV10 relaxation, 2 runs (36 atoms): 21 s (96 k-points, 2 steps) and 34 s (24 k-points, 12 steps) on 16 vCPUs (Intel Xeon).", "r²SCAN+rVV10 single point with band energies, 2 runs (36 atoms, 24 k-points): 9 s (bands at 57 k-points) and 11 s (bands at 4 k-points) on 16 vCPUs (Intel Xeon).", "Together these used 25 vCPU-minutes."]}}